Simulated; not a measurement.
{"material": "amorphous Al₅₄Mg₃₇Si₉ oxide", "family": "silicate glasses and oxynitrides", "design": {"base": "Al", "second": "Mg", "second_percent": 37, "third": "Si", "third_percent": 9, "fourth": null, "fourth_percent": 0, "nitrogen": 0}, "nominal_atomic_percent": {"Al": 22.88, "Mg": 15.68, "O": 57.63, "Si": 3.81}, "method": "The learned potential PET-MAD-S 1.6 cooled 6 melts of about 99 atoms (starting temperature 3000 to 3600 K) at 66 to 79 K/ps, with its pressure corrected to DFT's, to 45% of their starting temperature, and then to 300 K in a few ps. r²SCAN+rVV10 then relaxed each glass's atoms and volume at 0 K. Springs kept the hot anions from pairing. So fast a quench leaves more disorder than a real glass has, and the composition may really crystallise or unmix. VASP then calculated the cells in r²SCAN+rVV10 at one k-point, without spin. A cell counts as relaxed if no force is over 0.15 eV/Å. A learned potential proposes how the ions follow a strain or a field, and directions in which it slides are pinned. That can leave one cell's modulus a fifth too high. The moduli are Voigt's averages, an upper bound. Neighbours are counted within 1.32 times the cation's usual distance to its three nearest anions, and their means are over the cations. The mean bond length averages each kind of bond's median. The formation energy is from the elements' crystals and molecules, whose runs had their own cutoff and k-meshes, with no correction. The electrons' responses are plain r²SCAN's. The spectrum is of independent electrons on a finer mesh, with the empty bands raised by HSE06's shift. Tauc's line is fitted where α is 30,000 to 200,000 per cm, and no gap is given where it ends well below the cells' lowest transitions. The index is at 633 nm, from ε∞ in a finite field, with that spectrum's dispersion.", "check_against_measurements": {"summary": "Against measurements on dense films and bulk glasses of oxides and oxynitrides, this method's mean error, and its root-mean-square error in a change, were: density 1% low and 5% (45 cases); Young's modulus 18% low and 21% (29 cases); index 1% high and 3% (34 cases); dielectric constant κ 3% low and 37% (76 cases); Tauc gap 13% low and 23% (31 cases, and 1 with no value). Over amorphous materials of all sorts, they were 1% high and 2% for 50 bond lengths, and 1% high and 13% for 53 coordination numbers. No formation energy or thermal conductivity was compared.", "properties": {"density": {"bar": "met", "least_change_taken_as_resolved": "12%"}, "Young's modulus": {"bar": "missed, with an error in a change of 21% (23% among films), against a bar of 11% and 64% for predicting no change", "least_change_taken_as_resolved": "26%"}, "refractive index": {"bar": "missed, with an error in a change of 4.1% among films, against a bar of 3.5% and 19% for predicting no change", "least_change_taken_as_resolved": "7%"}, "dielectric constant κ": {"bar": "missed, with an error in a change of 37% (45% among films), against a bar of 15% and 90% for predicting no change", "least_change_taken_as_resolved": "45%"}, "Tauc gap": {"bar": "missed, with an error in a change of 23%, against a bar of 9% and 39% for predicting no change", "least_change_taken_as_resolved": "26%"}, "mean bond length": {"bar": "missed, with an error in a change of 2.7% among films, against a bar of 2% and 22% for predicting no change", "least_change_taken_as_resolved": "4%"}, "mean coordination number": {"bar": "missed, with an error in a change of 13% (15% among films), against a bar of 10% and 69% for predicting no change", "least_change_taken_as_resolved": "17%"}}}, "density_g_per_cm3": {"mean": 2.978, "standard_error": 0.035, "cells": 6}, "youngs_modulus_gpa": {"mean": 127.522, "standard_error": 2.737, "cells": 5}, "refractive_index": {"mean": 1.653, "standard_error": 0.006, "cells": 4}, "static_dielectric_constant": {"mean": 8.795, "standard_error": 0.456, "cells": 4}, "tauc_gap_ev": {"mean": 5.175, "standard_error": 0.051, "cells": 4}, "mean_coordination": {"mean": 4.492, "standard_error": 0.068, "cells": 6}, "mean_bond_length_angstrom": {"mean": 1.875, "standard_error": 0.006, "cells": 6}, "formation_energy_ev_per_atom": {"mean": -3.113, "standard_error": 0.003, "cells": 6}, "reuss_lower_bound_on_youngs_modulus_gpa": 118.992, "neighbours": {"Al": {"O": {"number": 4.25, "median_distance_angstrom": 1.777}}, "Mg": {"O": {"number": 4.968, "median_distance_angstrom": 2.046}}, "O": {"Al": {"number": 1.685, "median_distance_angstrom": 1.777}, "Mg": {"number": 1.347, "median_distance_angstrom": 2.046}, "Si": {"number": 0.268, "median_distance_angstrom": 1.635}}, "Si": {"O": {"number": 4.0, "median_distance_angstrom": 1.635}}}, "spectrum": {"note": "Near and below the gap it includes the defect states that so fast a quench leaves.", "photon_energy_ev": [4.2, 4.7, 5.2, 5.7, 6.2, 6.7, 7.2, 7.7, 8.2], "epsilon_2": [0.0, 0.0, 0.012, 0.07, 0.152, 0.363, 0.592, 0.743, 0.902]}, "notes_on_the_results": {"remarks": ["Cell 1 gave no elastic constants. They came out unstable, which this method's noise can cause.", "HSE06's highest filled and lowest empty levels at Γ, which may be a defect's, lie 5.38, 4.85, 5.50, 4.92 eV apart in the cells. It puts the six levels on each side of the gap 1.10 eV further apart, on average, than r²SCAN does.", "Tauc's line is fitted to the cells' mean r²SCAN spectrum of independent electrons, raised by that much, where α is 30,000 to 200,000 cm⁻¹. α first reaches 10,000 cm⁻¹ at 5.70 eV and 100,000 cm⁻¹ at 7.10 eV.", "The cells' own indices are 1.659, 1.640, 1.667, 1.646, and those cells' mean density is 3.005 g/cm³."]}, "run_times": ["melt and quench on the learned potential PET-MAD-S 1.6 (with VASP's single points, to correct its pressure), 6 runs (97 to 104 atoms): 5,774 to 6,982 s each on 4 vCPUs (AMD EPYC).", "r²SCAN+rVV10 relaxation in VASP, 6 runs (97 to 104 atoms): 196 to 330 s each on 16 vCPUs (AMD EPYC, Intel Xeon).", "r²SCAN response to a field in VASP, 4 runs (97 to 104 atoms): 610 to 897 s each on 16 vCPUs (AMD EPYC).", "r²SCAN+rVV10 force constants in VASP, 4 runs (97 to 104 atoms): 499 to 748 s each on 16 vCPUs (AMD EPYC).", "r²SCAN+rVV10 elastic constants in VASP, with no result: 762 s on 16 vCPUs (Intel Xeon).", "HSE06 levels in VASP, 4 runs (97 to 104 atoms): 96 to 160 s each on 16 vCPUs (AMD EPYC, Intel Xeon).", "r²SCAN optical spectrum in VASP, 4 runs (97 to 104 atoms): 314 to 475 s each on 16 vCPUs (AMD EPYC, Intel Xeon).", "r²SCAN+rVV10 elastic constants in VASP, 5 runs (97 to 104 atoms): 569 to 1,123 s each on 16 vCPUs (AMD EPYC, Intel Xeon)."]}